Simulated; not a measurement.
{"formula": "NaAg(BF4)2", "space_group": "R-3", "property": "refractive index and optical absorption", "method": {"name": "r²SCAN by independent particles, moved to HSE06's gap, without excitons, local fields, phonons or spin–orbit coupling", "program": "dft", "known_error": "In our tests on 54 crystals with direct gaps over 1.2 eV, it missed the refractive index measured below the gap by 3% on average, while Abbe numbers were about a quarter too high, and absorption near the edge was often only half the measured."}, "notes": ["The onsets rest on HSE06's gap, which is too narrow in such halides, and leave out excitons, which lower a real edge and so take back part of that error. In our tests on five, that gap lay from 1.5 eV under the measured edge of absorption to 0.3 above it.", "The remaining notes are on the crystal's structure and ground state.", "r²SCAN puts Cu's and Ag's filled d levels too high, so such a compound's gap is typically 1 to 2 eV too narrow, and can close."], "caution": "Some of these results are doubtful; see the notes after them.", "structure": {"cell": {"a": 5.031, "c": 18.737}, "sites": [["Na", "3a", 0, 0, 0], ["Ag", "3b", 0, 0, 0.5], ["B", "6c", 0, 0, 0.264], ["F", "6c", 0, 0, 0.3385], ["F", "18f", 0.0358, 0.4655, 0.4276]], "relaxed_in": "r²SCAN", "starting_structure": "a calculated one from the Alexandria database"}, "values": {"refractive_index_at_long_wavelengths": 1.41, "electronic_permittivity": 1.99, "refractive_index_at_589_nm": 1.42, "birefringence_at_long_wavelengths": 0.002, "birefringence_at_589_nm": 0.002, "abbe_number": 120, "onset_of_direct_absorption_at_1_per_μm_eV": 8.67, "onset_above_band_gap_eV": 2.53, "onset_of_direct_absorption_at_10_per_μm_eV": 9.18, "direct_absorption_at_589_nm_per_μm": 0, "efficiency_of_an_ideal_solar_cell_0.5_μm_thick_by_direct_absorption_percent": 0.0}, "ground_state": {"method": "r²SCAN", "program": "dft", "energy_above_hull_meV_per_atom": 22, "magnetic_order": "none"}, "notes_on_the_results": {"notes": ["Every transition is moved up by 1.69 eV, which makes the least direct gap 6.15 eV, as in HSE06. That is also its band gap, to within 0.02 eV.", "The transition across r²SCAN's least direct gap, at Γ, is forbidden or nearly so: its Kane energy 2|p|²/m is under 0.01 eV. The first transition at that point whose mean Kane energy is 1 eV or more lies 2.85 eV higher.", "Direct absorption that is under 1 per μm, but can still matter in a thick piece, begins at the least direct gap of 6.15 eV.", "Some polarisation reaches 1 per μm at 7.54 eV, but from 7.57 to 8.62 eV none does, and only at 8.68 eV do they all. By axis, it is first reached at 7.54 eV across c and 8.63 eV along c. In between, the strongest absorption falls back to 0.00 per μm, at 8.10 eV.", "Up to 13 eV, the mean ε₂, smoothed by 0.1 eV, has peaks of 1.0 at 11.1 eV and 0.81 at 12.2 eV.", "Spin–orbit coupling, which is left out, narrows the least direct gap by 0.14 eV, and may move the onsets by as much.", "A weaker band lies below the main absorption, and the onset at 1 per μm may be either's."]}, "run_times": {"this_property": ["HSE06 single point with band energies (12 atoms, 49 k-points, bands at 3 k-points): 13 s on 16 vCPUs (Intel Xeon).", "r²SCAN single point with independent-particle optics (12 atoms, 196 k-points, 78 bands, k·p interpolation between the k-points): 30 s on 4 vCPUs (Intel Xeon).", "r²SCAN single point with independent-particle optics (12 atoms, 196 k-points, 1 k-point for the optics, 20 empty bands): 13 s on 4 vCPUs (Intel Xeon).", "Together these used 6.3 vCPU-minutes."]}}